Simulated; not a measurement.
{"formula": "Hf4Fe3Al16", "space_group": "P4/mmm", "property": "electric field gradients and quadrupole couplings", "method": {"name": "r²SCAN", "program": "dft", "known_error": "In our tests on 74 crystals, none a known magnet or with a U, 83 quadrupole couplings lay typically 10% from the measured ones, but small ones can be far off, and in four salts with nearly degenerate d orbitals Fe's Mössbauer splittings were mostly 1.6 to 3 times too large."}, "notes": ["The gradients are for atoms at rest. Vzz is the tensor's principal value of largest size. A coupling is the size of eQVzz/h, for the isotope's tabulated quadrupole moment Q (Stone, IAEA, INDC(NDS)-0833, 2021). A site's number counts its element's sites in the structure's order.", "Spin–orbit coupling is left out, which can move the gradients at and beside Hf. In our tests it moved some heavy elements' by next to nothing, and Bi's in Bi₂Se₃ by over half.", "The gradients are those of the magnetic state, whose order, uneven filling of the orbitals or slight distortion can give a site a gradient or an asymmetry that the structure's symmetry forbids. Where it makes a site's atoms differ, the largest is given. An NQR line leaves out the hyperfine field of that order, which would split it.", "The remaining notes are on the crystal's structure and ground state.", "r²SCAN puts the magnetic metals Cr, Fe and Co too low in energy beside many of their compounds, so one that has been made can seem unstable, most of all where that element is among its competing phases.", "r²SCAN can give a metal moments that are too large, or that the real one lacks, and can choose the wrong order."], "caution": "Some of these results are doubtful; see the notes after them.", "values": {"sites": {"Hf": {"Vzz_1e21_V_per_m2": 7.27, "asymmetry": 0.2, "isotope": "177Hf", "quadrupole_coupling_size_MHz": 593, "highest_NQR_line_MHz": 126}, "Fe1": {"Vzz_1e21_V_per_m2": -1.58, "asymmetry": 0.0}, "Fe2": {"Vzz_1e21_V_per_m2": 3.2, "asymmetry": 0.17}, "Al1": {"Vzz_1e21_V_per_m2": -0.85, "asymmetry": 0.0, "Vzz_axis": "along c (towards a neighbouring Fe)", "isotope": "27Al", "quadrupole_coupling_size_MHz": 3.0, "highest_NQR_line_MHz": 0.901}, "Al2": {"Vzz_1e21_V_per_m2": 1.69, "asymmetry": 0.0, "Vzz_axis": "along c", "isotope": "27Al", "quadrupole_coupling_size_MHz": 6.0, "highest_NQR_line_MHz": 1.8}, "Al3": {"Vzz_1e21_V_per_m2": 1.1, "asymmetry": 0.17, "Vzz_axis": "along c", "isotope": "27Al", "quadrupole_coupling_size_MHz": 3.9, "highest_NQR_line_MHz": 1.16}, "Al4": {"Vzz_1e21_V_per_m2": 4.26, "asymmetry": 0.43, "Vzz_axis": "at 88° to its shortest bond (to Fe)", "isotope": "27Al", "quadrupole_coupling_size_MHz": 15.1, "highest_NQR_line_MHz": 4.38}}}, "structure": {"cell": {"a": 5.831, "c": 10.797}, "sites": [["Hf", "4i", 0, 0.5, 0.1935], ["Fe", "1a", 0, 0, 0], ["Fe", "2e", 0, 0.5, 0.5], ["Al", "2g", 0, 0, 0.2125], ["Al", "2h", 0.5, 0.5, 0.1931], ["Al", "4j", 0.2764, 0.2764, 0], ["Al", "8r", 0.2515, 0.2515, 0.3824]], "relaxed_in": "r²SCAN", "starting_structure": "a calculated one from the Alexandria database"}, "ground_state": {"method": "r²SCAN", "program": "dft", "energy_above_hull_meV_per_atom": 93, "magnetic_order": "antiferromagnetic", "kind_of_order_is_decided_in_this_method": false}, "notes_on_the_results": {"notes": ["By Löwdin's projections, Al2's p orbital along the axis of Vzz holds 0.68 electrons, and the two across it 0.79 each on average; Al3's p orbital along the axis of Vzz holds 0.74 electrons, and the two across it 0.76 each on average; Al4's p orbital along the axis of Vzz holds 0.59 electrons, and the two across it 0.81 each on average. These counts move charge from anions to cations, so they compare only between sites with like neighbours, and to about 0.03 electron. In our tests such counts followed large changes of a gradient, but not always those of about 10%.", "At Hf, Fe1 and Fe2, a coarser mesh of k-points may change the gradient by up to a quarter, or by 0.04 × 10²¹ V/m² where it is small.", "The remaining notes are on the crystal's structure and ground state.", "The magnetic order is undecided, since the lowest states are too close to rank with confidence."]}, "run_times": {"this_property": ["r²SCAN single point with electric field gradients, 2 runs (46 atoms, spin-polarised): 61 s (150 k-points) and 81 s (72 k-points) on 16 vCPUs (AMD EPYC).", "r²SCAN single point (46 atoms, 144 k-points, spin-polarised): 2.1 min on 16 vCPUs (AMD EPYC).", "Together these used 72 vCPU-minutes."]}}